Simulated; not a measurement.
{"formula": "MgPd3O6", "space_group": "Cmmm", "property": "large polarons", "method": {"name": "r²SCAN, by Fröhlich's model and Feynman's solution of it, from the band masses, the Born charges and the vibrations at Γ", "program": "dft", "known_error": "In our tests on six simple semiconductors and halides, the electrons' coupling lay within 20% of the value that follows from measurements in five (listed by Devreese, arXiv:cond-mat/0004497) and was half of it in CuCl (whose measured phonon we took from memory), and holes, edges of d or f bands and compounds of Pb, Bi or Po weren't tested."}, "notes": ["Masses are in electron masses, at the polar phonons' energy from each band edge, and α is the Fröhlich coupling. The model leaves out short-range forces, which can trap a carrier whatever its α.", "Here k is in the reciprocal vectors of the cell that is given."], "caution": "Some of these results are doubtful; see the notes after them.", "structure": {"cell": {"a": 7.088, "b": 9.879, "c": 3.13}, "sites": [["Mg", "2a", 0, 0, 0], ["Pd", "2b", 0.5, 0, 0], ["Pd", "4f", 0.25, 0.25, 0.5], ["O", "4j", 0, 0.1496, 0.5], ["O", "8p", 0.2104, 0.3734, 0]], "relaxed_in": "r²SCAN", "starting_structure": "a calculated one from the Open Quantum Materials Database"}, "values": {"electron_frohlich_coupling": null, "electron_polaron_binding_meV": null, "electron_polaron_mass_m_e": null, "hole_frohlich_coupling": 0.673, "hole_polaron_binding_meV": 28, "hole_polaron_mass_m_e": 1.7, "mean_longitudinal_polar_phonon_meV": 43}, "ground_state": {"method": "r²SCAN", "program": "dft", "energy_above_hull_meV_per_atom": 0, "magnetic_order": "none"}, "notes_on_the_results": {"notes": ["ε∞ is 12.47 and ε₀ is 17.0, and 1/ε∞ − 1/ε₀, as a mean over directions, is 0.0215. The longitudinal polar modes that screen most lie between 21 and 81 meV. One mean stands for them only roughly.", "Electrons, at a point near k = (0.01, 0.54, 0.5): the conductivity mass is 1.5, and α uses ⟨√m⟩² = 1.5. Summed over the polar modes, α is 0.49, and with a mean phonon of 43 meV the length √(ħ/2mω) is 7.8 Å. The polaron is bound by 21.0 meV, and its mass is 1.6. None of these numbers for the electrons counts as a value, since in r²SCAN another valley at a point near k = (0, 0, 0.5), or a flat stretch of the band, lies within 0.05 eV of their edge, and the model leaves that out.", "Holes, at the zone-boundary point k = (0, 1, 0.5): the conductivity mass is 1.4, and α uses ⟨√m⟩² = 2.6. Summed over the polar modes, α is 0.67, and with a mean phonon of 41 meV the length √(ħ/2mω) is 6.0 Å. The polaron is bound by 28.1 meV, and its mass is 1.7. With the band's anisotropy, the coupling is taken to add to the polaron's mass as α = 1.03 would in a round band. By direction and band, the masses run from about 0.59 to 23 or more, so one mass stands for them only roughly. At a point near k = (0.01, 0.54, 0.5) the valence bands are within 0.02 eV of this edge, which a parabola with that conductivity mass wouldn't be, so the holes' values are rough.", "With so narrow a calculated gap, ε∞ and a light band's mass can be far off, and the polarons' values with them.", "The remaining notes are on the crystal's structure and ground state.", "In r²SCAN, a gap as narrow as this crystal's is often half the real one, or less."]}, "run_times": {"this_property": ["r²SCAN DFPT Γ-point phonons, permittivity and Born charges with their ground state (10 atoms, 360 k-points, further k-points of its own for the field's response): 68 s on 16 vCPUs (AMD EPYC).", "r²SCAN single point with band energies (10 atoms, 240 k-points, bands at 197 k-points): 11 s on 16 vCPUs (Intel Xeon).", "r²SCAN single point with band energies, 5 runs (10 atoms, 240 k-points): from 10 s (bands at 56 k-points) to 10 s (bands at 20 k-points) on 4 vCPUs (Intel Xeon), summing to 50 s.", "Together these used 24 vCPU-minutes."]}}